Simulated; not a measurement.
{"formula": "GeSi2O6", "space_group": "C2/c", "property": "refractive index and optical absorption", "method": {"name": "r²SCAN by independent particles, moved to HSE06's gap, without excitons, local fields, phonons or spin–orbit coupling", "program": "dft", "known_error": "In our tests on 54 crystals with direct gaps over 1.2 eV, it missed the refractive index measured below the gap by 3% on average, while Abbe numbers were about a quarter too high, and absorption near the edge was often only half the measured."}, "notes": ["The onsets share the error of HSE06's gap. In our tests on 19 crystals other than halides to which it gave over 6 eV, HSE06 missed the measured gap, mostly an edge of absorption, by 0.65 eV on average, and was usually too narrow.", "The remaining notes are on the crystal's structure and ground state.", "The gap in r²SCAN is typically 20 to 30% too narrow, by our tests."], "caution": "The crystal's structure or ground state is in some doubt; see the notes after the results.", "structure": {"cell": {"a": 10.458, "b": 10.708, "c": 5.206, "beta": 120.45}, "sites": [["Ge", "4e", 0, 0.2083, 0.25], ["Si", "8f", 0.2111, 0.4201, 0.2918], ["O", "8f", 0.1147, 0.1154, 0.5543], ["O", "8f", 0.1092, 0.2965, 0.1541], ["O", "8f", 0.1734, 0.4812, 0.5297]], "relaxed_in": "r²SCAN", "starting_structure": "a calculated one from the Alexandria database"}, "values": {"refractive_index_at_long_wavelengths": 1.54, "electronic_permittivity": 2.36, "refractive_index_at_589_nm": 1.55, "birefringence_at_long_wavelengths": 0.008, "birefringence_at_589_nm": 0.008, "abbe_number": 75, "onset_of_direct_absorption_at_1_per_μm_eV": 7.28, "onset_above_band_gap_eV": 0.65, "onset_of_direct_absorption_at_10_per_μm_eV": 8.09, "direct_absorption_at_589_nm_per_μm": 0, "efficiency_of_an_ideal_solar_cell_0.5_μm_thick_by_direct_absorption_percent": 0.0}, "ground_state": {"method": "r²SCAN", "program": "dft", "energy_above_hull_meV_per_atom": 42, "magnetic_order": "none"}, "notes_on_the_results": {"notes": ["Every transition is moved up by 1.21 eV, which makes the least direct gap 6.82 eV, as in HSE06. The band gap in HSE06 is 6.63 eV, and without phonons nothing is absorbed between the two.", "The transition across r²SCAN's least direct gap, at Γ, is weak: its Kane energy 2|p|²/m is 0.38 eV, as a mean over polarisations. The first transition at that point whose mean Kane energy is 1 eV or more lies 1.05 eV higher.", "Direct absorption that is under 1 per μm, but can still matter in a thick piece, begins at the least direct gap of 6.82 eV.", "Some polarisation reaches 1 per μm at 6.91 eV, and at 7.49 eV all of them do, a spread of 0.58 eV. The first polarisation lies nearly perpendicular to the ab plane and the last at 12° from a, 87° apart.", "Up to 14 eV, the mean ε₂, smoothed, has peaks of 1.7 at 9.0 eV and 3.0 at 13.0 eV.", "The remaining notes are on the crystal's structure and ground state.", "The crystal's relaxation moved far from the starting structure."]}, "run_times": {"this_property": ["HSE06 single point (18 atoms, 24 k-points): 22 s on 16 vCPUs (AMD EPYC).", "r²SCAN single point with independent-particle optics, 2 runs (18 atoms, 75 k-points): 16 s (1 k-point for the optics, 38 empty bands) and 5.2 min (58 empty bands) on 4 vCPUs (AMD EPYC).", "Together these used 28 vCPU-minutes."]}}